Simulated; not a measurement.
{"material": "amorphous Si₅₆B₃₀Zr₉Al₅ oxynitride with 16% N", "family": "silicate glasses and oxynitrides", "design": {"base": "Si", "second": "Zr", "second_percent": 9, "third": "B", "third_percent": 30, "fourth": "Al", "fourth_percent": 5, "nitrogen": 16}, "nominal_atomic_percent": {"Al": 1.86, "B": 11.15, "N": 10.05, "O": 52.77, "Si": 20.82, "Zr": 3.35}, "method": "One cell of this glass, which learned potentials quenched from the melt and DFT then relaxed. One cell's values scatter about the glass's. Springs kept the hot anions from pairing. So fast a quench leaves more disorder than a real glass has, and the composition may really crystallise or unmix. VASP then calculated the cells in r²SCAN+rVV10 at one k-point, without spin. A cell counts as relaxed if no force is over 0.15 eV/Å. A learned potential proposes how the ions follow a strain or a field, and directions in which it slides are pinned. That can leave one cell's modulus a fifth too high. The moduli are Voigt's averages, an upper bound. Neighbours are counted within 1.32 times the cation's usual distance to its three nearest anions, and their means are over the cations. The mean bond length averages each kind of bond's median. The formation energy is from the elements' crystals and molecules, whose runs had their own cutoff and k-meshes, with no correction. The electrons' responses are plain r²SCAN's. The spectrum is of independent electrons on a finer mesh, with the empty bands raised by HSE06's shift. Tauc's line is fitted where α is 30,000 to 200,000 per cm, and no gap is given where it ends well below the cells' lowest transitions. The index is at 633 nm, from ε∞ in a finite field, with that spectrum's dispersion.", "check_against_measurements": {"summary": "Against measurements on dense films and bulk glasses of oxides and oxynitrides, this method's mean error, and its root-mean-square error in a change, were: density 1% low and 5% (45 cases); Young's modulus 18% low and 21% (29 cases); index 1% high and 3% (34 cases); dielectric constant κ 3% low and 37% (76 cases); Tauc gap 13% low and 23% (31 cases, and 1 with no value). Over amorphous materials of all sorts, they were 1% high and 2% for 50 bond lengths, and 1% high and 13% for 53 coordination numbers. No formation energy or thermal conductivity was compared.", "properties": {"density": {"bar": "met", "least_change_taken_as_resolved": "12%"}, "Young's modulus": {"bar": "missed, with an error in a change of 21% (23% among films), against a bar of 11% and 64% for predicting no change", "least_change_taken_as_resolved": "26%"}, "refractive index": {"bar": "missed, with an error in a change of 4.1% among films, against a bar of 3.5% and 19% for predicting no change", "least_change_taken_as_resolved": "7%"}, "dielectric constant κ": {"bar": "missed, with an error in a change of 37% (45% among films), against a bar of 15% and 90% for predicting no change", "least_change_taken_as_resolved": "45%"}, "Tauc gap": {"bar": "missed, with an error in a change of 23%, against a bar of 9% and 39% for predicting no change", "least_change_taken_as_resolved": "26%"}, "mean bond length": {"bar": "missed, with an error in a change of 2.7% among films, against a bar of 2% and 22% for predicting no change", "least_change_taken_as_resolved": "4%"}, "mean coordination number": {"bar": "missed, with an error in a change of 13% (15% among films), against a bar of 10% and 69% for predicting no change", "least_change_taken_as_resolved": "17%"}}}, "caution": "Some of these results are doubtful; see the notes after them.", "atoms_in_the_cell": {"Al": 2, "B": 12, "N": 10, "O": 54, "Si": 21, "Zr": 3}, "density_g_per_cm3": 2.472, "youngs_modulus_gpa": 68.379, "mean_coordination": 3.763, "mean_bond_length_angstrom": 1.629, "formation_energy_ev_per_atom": -2.528, "bulk_modulus_gpa": 43.197, "shear_modulus_gpa": 27.658, "failures": [], "structure_from_the_learned_potential": {"cubic_cell_side_angstrom": 11.144, "positions_angstrom": {"Al": [[6.157, 9.192, 4.622], [3.072, 7.638, 4.472]], "B": [[3.082, 4.682, 4.29], [5.349, 0.41, 0.017], [9.058, 2.663, 10.813], [11.041, 8.908, 1.508], [9.345, 0.773, 1.072], [8.687, 10.824, 7.541], [6.669, 3.302, 10.496], [3.694, 4.08, 6.743], [10.828, 9.463, 8.061], [7.747, 7.219, 3.15], [1.904, 2.892, 2.793], [4.617, 5.539, 10.74]], "N": [[10.968, 0.315, 4.76], [8.584, 0.585, 6.41], [4.478, 5.698, 9.314], [6.608, 0.169, 10.994], [2.631, 2.397, 1.602], [9.812, 9.901, 7.177], [7.74, 10.531, 8.594], [3.814, 4.834, 0.612], [1.049, 0.884, 11.006], [0.396, 9.576, 2.699]], "O": [[2.735, 8.285, 2.898], [1.14, 3.695, 11.038], [7.164, 5.533, 8.366], [5.444, 10.672, 3.929], [3.442, 5.962, 4.335], [3.319, 2.825, 10.104], [7.31, 5.288, 5.176], [10.721, 4.681, 7.957], [9.01, 2.059, 0.913], [10.154, 2.53, 10.023], [2.839, 5.11, 7.187], [5.187, 4.506, 6.955], [4.993, 9.968, 8.181], [8.845, 6.964, 3.961], [5.918, 3.474, 9.366], [3.061, 7.576, 7.928], [11.129, 10.326, 9.084], [9.592, 0.205, 2.245], [10.162, 5.79, 10.988], [7.721, 6.626, 1.915], [9.494, 11.111, 10.984], [9.992, 5.183, 5.495], [5.565, 4.384, 2.893], [7.991, 8.942, 10.913], [6.815, 2.446, 5.268], [6.735, 7.992, 3.575], [9.071, 7.17, 9.179], [0.209, 2.959, 5.868], [10.041, 8.047, 1.546], [4.338, 8.814, 5.079], [2.552, 10.599, 1.564], [3.321, 0.688, 8.683], [3.709, 3.833, 5.244], [8.542, 7.041, 6.644], [2.35, 9.919, 7.328], [3.525, 2.844, 7.377], [0.427, 8.273, 7.923], [6.697, 8.039, 8.352], [4.11, 0.21, 6.126], [1.754, 6.033, 9.487], [0.38, 9.317, 0.26], [1.773, 7.918, 5.618], [8.87, 3.213, 6.83], [9.325, 2.315, 4.424], [4.099, 0.673, 0.151], [2.625, 10.648, 4.091], [6.789, 9.524, 6.208], [0.775, 2.273, 3.283], [5.862, 5.717, 0.226], [1.233, 2.343, 8.714], [8.014, 3.309, 10.289], [6.124, 3.202, 0.61], [9.237, 9.792, 4.36], [2.306, 4.091, 3.332]], "Si": [[2.741, 3.571, 0.293], [3.715, 10.752, 7.573], [5.398, 4.498, 1.315], [9.719, 10.675, 5.666], [7.872, 6.971, 8.105], [5.726, 4.823, 8.479], [2.093, 9.732, 2.841], [4.088, 10.484, 4.76], [0.044, 10.68, 10.629], [7.816, 10.401, 10.314], [10.374, 10.52, 3.418], [6.498, 9.539, 7.773], [2.86, 2.221, 8.664], [1.922, 8.382, 7.123], [10.278, 4.0, 6.571], [2.565, 0.849, 0.823], [8.325, 2.13, 5.736], [0.594, 2.398, 10.201], [10.949, 2.024, 4.584], [3.015, 6.064, 8.489], [8.695, 6.13, 5.309]], "Zr": [[5.858, 4.089, 4.872], [8.749, 7.159, 0.348], [10.927, 6.107, 9.265]]}}, "structure_relaxed_by_dft": {"cubic_cell_side_angstrom": 11.128, "positions_angstrom": {"Al": [[6.148, 9.189, 4.618], [3.072, 7.622, 4.453]], "B": [[3.088, 4.674, 4.275], [5.373, 0.455, 0.05], [9.045, 2.674, 10.809], [10.991, 8.904, 1.506], [9.323, 0.752, 1.079], [8.665, 10.818, 7.545], [6.655, 3.297, 10.482], [3.696, 4.05, 6.714], [10.796, 9.423, 8.048], [7.749, 7.194, 3.168], [1.896, 2.901, 2.788], [4.617, 5.54, 10.699]], "N": [[10.95, 0.298, 4.765], [8.578, 0.597, 6.412], [4.486, 5.67, 9.271], [6.645, 0.246, 11.021], [2.619, 2.405, 1.595], [9.782, 9.875, 7.18], [7.706, 10.525, 8.59], [3.801, 4.853, 0.59], [1.043, 0.885, 10.973], [0.389, 9.537, 2.706]], "O": [[2.746, 8.272, 2.876], [1.128, 3.7, 11.008], [7.18, 5.519, 8.347], [5.436, 10.667, 3.923], [3.473, 5.952, 4.343], [3.311, 2.825, 10.087], [7.344, 5.278, 5.157], [10.727, 4.687, 7.972], [9.013, 2.044, 0.914], [10.128, 2.528, 9.998], [2.831, 5.073, 7.162], [5.195, 4.5, 6.922], [4.963, 9.934, 8.179], [8.874, 6.957, 3.955], [5.935, 3.443, 9.324], [3.059, 7.545, 7.873], [11.102, 10.264, 9.082], [9.559, 0.168, 2.247], [10.166, 5.833, 10.996], [7.695, 6.579, 1.943], [9.48, 11.071, 10.972], [10.026, 5.176, 5.497], [5.54, 4.394, 2.879], [7.904, 8.929, 10.906], [6.81, 2.449, 5.248], [6.736, 7.965, 3.61], [9.056, 7.187, 9.176], [0.229, 2.937, 5.893], [9.927, 8.117, 1.523], [4.327, 8.804, 5.069], [2.534, 10.586, 1.544], [3.29, 0.671, 8.683], [3.702, 3.803, 5.22], [8.558, 7.033, 6.638], [2.322, 9.89, 7.307], [3.553, 2.821, 7.368], [0.422, 8.225, 7.905], [6.677, 8.018, 8.319], [4.085, 0.205, 6.125], [1.776, 6.012, 9.473], [0.389, 9.289, 0.265], [1.753, 7.898, 5.578], [8.865, 3.224, 6.829], [9.333, 2.321, 4.432], [4.113, 0.694, 0.175], [2.615, 10.635, 4.073], [6.767, 9.533, 6.2], [0.78, 2.272, 3.295], [5.877, 5.708, 0.202], [1.23, 2.352, 8.681], [8.011, 3.371, 10.329], [6.074, 3.187, 0.6], [9.2, 9.77, 4.366], [2.301, 4.105, 3.318]], "Si": [[2.729, 3.584, 0.288], [3.688, 10.723, 7.57], [5.379, 4.504, 1.301], [9.695, 10.651, 5.672], [7.871, 6.965, 8.091], [5.743, 4.801, 8.448], [2.085, 9.715, 2.822], [4.073, 10.474, 4.749], [0.047, 10.65, 10.615], [7.778, 10.394, 10.309], [10.351, 10.487, 3.424], [6.477, 9.531, 7.765], [2.858, 2.213, 8.646], [1.905, 8.35, 7.09], [10.29, 3.993, 6.587], [2.563, 0.857, 0.806], [8.319, 2.136, 5.736], [0.585, 2.401, 10.169], [10.952, 2.007, 4.599], [3.025, 6.038, 8.456], [8.729, 6.122, 5.305]], "Zr": [[5.867, 4.099, 4.856], [8.676, 7.138, 0.347], [10.933, 6.138, 9.264]]}}, "notes_on_the_results": {"known_limit": "Over the 6 cells of amorphous Si₅₆B₃₀Zr₉Al₅ oxynitride with 16% N, 6 of the 67 B atoms have only two neighbours. The learned potential's fast quench often leaves such atoms, so boron's coordination here, and the properties that depend on it, needn't be a real glass's."}, "run_times": ["melt and quench on the learned potential PET-MAD-S 1.6 (with VASP's single points, to correct its pressure), 6 runs (97 to 102 atoms): 5,911 to 8,468 s each on 4 vCPUs (AMD EPYC).", "r²SCAN+rVV10 relaxation in VASP, 6 runs (97 to 102 atoms): 208 to 788 s each on 16 vCPUs (AMD EPYC, Intel Xeon).", "r²SCAN response to a field in VASP, 4 runs (97 to 102 atoms): 1,027 to 2,473 s each on 16 vCPUs (AMD EPYC, Intel Xeon).", "r²SCAN+rVV10 force constants in VASP, 4 runs (97 to 102 atoms): 345 to 743 s each on 16 vCPUs (AMD EPYC, Intel Xeon).", "r²SCAN+rVV10 elastic constants in VASP, 6 runs (97 to 102 atoms): 593 to 1,204 s each on 16 vCPUs (AMD EPYC, Intel Xeon).", "HSE06 levels in VASP, 4 runs (97 to 102 atoms): 140 to 214 s each on 16 vCPUs (AMD EPYC, Intel Xeon).", "r²SCAN optical spectrum in VASP, 4 runs (97 to 102 atoms): 332 to 822 s each on 16 vCPUs (AMD EPYC, Intel Xeon)."]}